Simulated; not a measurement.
{"formula": "Y6P2NS3", "space_group": "C2/m", "property": "relaxed structure and formation energy", "method": {"name": "r²SCAN", "program": "dft", "known_error": "On compounds other than oxides and halides in our tests, it missed measured formation enthalpies by 0.06 eV per atom and volumes by 1.6% on average. Its competing phases and elements may have used any of our builds. Put on one zero, their energies agreed within 0.13 meV per atom in nine of ten, but about one magnetic run in fifty ended in another state."}, "notes": ["A learned potential took the relaxation's first steps, and DFT finished it. No distortion of lower symmetry was looked for, except any that an order of spins or orbitals brings, so the crystal may be unstable against one.", "The hull is built from a list of measured and predicted phases of these elements, in the same method. Most of those were relaxed by a learned potential and then loosely by DFT, which in a few left the potential's cell as it was.", "In our tests the cohesive energies of 22 transition metals missed by 0.4 eV per atom on average, and a compound carries its elements' errors in proportion.", "The states at the Fermi level are averaged over about 0.1 eV.", "A label such as Y1 counts that element's sites, in the structure's order.", "Our list of phases has no other structure of this formula, so none was compared."], "structure": {"cell": {"a": 16.998, "b": 3.852, "c": 7.83, "beta": 103.95}, "sites": [["Y", "4i", 0.1497, 0, 0.0774], ["Y", "4i", 0.1666, 0, 0.579], ["Y", "4i", 0.4994, 0, 0.783], ["P", "4i", 0.3348, 0, 0.6698], ["N", "2a", 0, 0, 0], ["S", "2c", 0, 0, 0.5], ["S", "4i", 0.332, 0, 0.1646]], "relaxed_in": "r²SCAN", "before_relaxation": {"source": "a calculated one from the Alexandria database", "space_group": "C2/m", "cell": {"a": 17.054, "b": 3.86, "c": 7.84, "beta": 104.01}, "sites": [["Y", "4i", 0.1492, 0, 0.0775], ["Y", "4i", 0.1664, 0, 0.5794], ["Y", "4i", 0.4994, 0, 0.7822], ["P", "4i", 0.3344, 0, 0.6692], ["N", "2a", 0, 0, 0], ["S", "2c", 0, 0, 0.5], ["S", "4i", 0.3316, 0, 0.1635]]}}, "values": {"formation_energy_eV_per_atom": -2.082, "energy_above_hull_meV_per_atom": 55, "cohesive_energy_eV_per_atom": 5.84, "band_gap_eV": 0.0, "states_at_fermi_level_per_eV_per_atom": 0.3, "unenhanced_sommerfeld_coefficient_mJ_per_K2_per_mol_of_atoms": 0.71, "density_g_per_cm3": 4.71, "volume_Å3_per_atom": 20.73, "magnetic_order": "none", "dimensions_of_bonding": 3, "is_polar": false, "nearest_neighbours_Å": {"Y–N": 2.47, "Y–P": 2.72, "Y–S": 2.75}, "neighbours": {"Y1": "1 N at 2.47 Å, 2 P at 2.73 Å, 3 S (2 at 2.77 and 1 at 3.01 Å) and 4 Y (2 at 3.56 and 2 at 3.57 Å) [YNP₂S₃ octahedron, angles 83 to 96°]", "Y2": "3 P (2 at 2.74 and 1 at 2.77 Å) and 3 S (1 at 2.75 and 2 at 2.78 Å) [YP₃S₃ octahedron]", "Y3": "2 N at 2.57 Å, 1 P at 2.72 Å, 3 S (1 at 2.80 and 2 at 2.94 Å) and 5 Y (1 at 3.39, 2 at 3.56 and 2 at 3.57 Å) [YN₂PS₃ octahedron, angles 82 to 97°]", "P": "6 Y at 2.72 to 2.77 Å", "N": "6 Y (2 at 2.47 and 4 at 2.57 Å)", "S1": "6 Y (2 at 2.75 and 4 at 2.94 Å)", "S2": "6 Y at 2.77 to 3.01 Å"}, "lowest_mixture_of_other_formulas": [{"formula": "Y3PS2", "space_group": "Immm", "share_of_atoms": 0.5, "formation_energy_eV_per_atom": -2.194, "structure_is_from": "Alexandria"}, {"formula": "Y2PS", "space_group": "R-3m", "share_of_atoms": 0.333, "formation_energy_eV_per_atom": -2.142, "structure_is_from": "the Materials Project"}, {"formula": "YN", "space_group": "Fm-3m", "share_of_atoms": 0.167, "formation_energy_eV_per_atom": -1.959, "structure_is_from": "the Materials Project"}], "energy_above_that_mixture_meV_per_atom": 55}, "notes_on_the_results": {"notes": ["Through its 2 P, 1 N and 3 S, Y1 shares edges with 12 Y, and corners with 6 Y (Y–N/P/S–Y 173 to 180°). Through its 3 P and 3 S, Y2 shares edges with 12 Y, and corners with 6 Y (Y–P/S–Y 173 to 180°). Through its 1 P, 2 N and 3 S, Y3 shares edges with 12 Y, and corners with 6 Y (Y–N/P/S–Y 175 to 180°).", "The formation energy is relative to hcp Y (ferromagnetic in r²SCAN, unlike the real metal; the moments lower that metal by about 40 meV per Y atom), black P (measured enthalpies usually start from red P or else from white P, which lies higher), N₂ molecules and orthorhombic S₈.", "No lower state came from starting with parallel spins."]}, "run_times": {"relaxation_and_ground_state": ["The learned potential PET-MAD, first guess at the structure, which DFT may not use (12 atoms): 13 s on 4 vCPUs (AMD EPYC).", "r²SCAN single point, 2 runs (12 atoms): 10 s (135 k-points, light settings) and 15 s (36 k-points, spin-polarised) on 4 vCPUs (AMD EPYC).", "r²SCAN single point, 3 runs (12 atoms): from 8 s (135 k-points, spin-polarised, light settings) to 12 s (405 k-points) on 16 vCPUs (AMD EPYC), summing to 30 s.", "r²SCAN relaxation (12 atoms, 160 k-points, 5 steps): 15 s on 16 vCPUs (AMD EPYC).", "r²SCAN single point with band energies (12 atoms, 200 k-points, bands at 282 k-points): 15 s on 16 vCPUs (AMD EPYC).", "Together these used 19 vCPU-minutes."]}}